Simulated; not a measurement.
{"formula": "Sr4Fe4O11", "space_group": "Pnnm", "property": "refractive index and optical absorption", "method": {"name": "r²SCAN+U by independent particles, moved to HSE06's gap, without excitons, local fields, phonons or spin–orbit coupling", "program": "dft", "known_error": "We have no test on magnets, and in our tests on 54 other crystals with direct gaps over 1.2 eV, it missed the refractive index measured below the gap by 3% on average."}, "notes": ["HSE06 can hold up moments and open a false gap in a compound that is really a metal, as many with one d electron or a mixed valence are.", "The onsets share the error of HSE06's gap. In our tests on 44 magnetic insulators of 3d metals, HSE06 missed the measured gap, mostly an edge of absorption, by 0.7 eV on average, and was usually too wide.", "Coordinates of k are in the reciprocal axes of the conventional cell.", "The remaining notes are on the crystal's structure and ground state.", "In our tests on oxides, the gap in r²SCAN with a U missed measured ones by 0.5 eV on average, and was about as often too wide as too narrow.", "r²SCAN+U can choose the wrong magnetic order, or give one to a crystal that really has none."], "caution": "Some of these results are doubtful; see the notes after them.", "values": {"refractive_index_at_long_wavelengths": 3.33, "electronic_permittivity": 11.1, "refractive_index_at_589_nm": 2.01, "refractive_index_at_589_nm_by_polarisation": {"along a": 1.74, "along b": 2.63, "along c": 1.52}, "birefringence_at_long_wavelengths": 0.735, "birefringence_at_589_nm": 1.114, "abbe_number": null, "onset_of_direct_absorption_at_1_per_μm_eV": 0.77, "onset_above_band_gap_eV": 0.09, "onset_of_direct_absorption_at_10_per_μm_eV": 1.08, "direct_absorption_at_589_nm_per_μm": 19, "efficiency_of_an_ideal_solar_cell_0.5_μm_thick_by_direct_absorption_percent": 20.3}, "structure": {"cell": {"a": 5.489, "b": 10.944, "c": 7.765}, "sites": [["Sr", "8h", 0.2354, 0.1274, 0.2574], ["Fe", "4g", 0.2395, 0.8672, 0], ["Fe", "4g", 0.2419, 0.3765, 0], ["O", "2a", 0, 0, 0], ["O", "2b", 0, 0, 0.5], ["O", "2c", 0, 0.5, 0], ["O", "4g", -0.0097, 0.2571, 0], ["O", "4g", 0.4768, 0.2404, 0], ["O", "8h", 0.2281, 0.3872, 0.2604]], "relaxed_in": "r²SCAN+U (U = 2.5 eV on Fe)", "starting_structure": "a calculated one from the Materials Project"}, "ground_state": {"method": "r²SCAN+U", "program": "dft", "energy_above_hull_meV_per_atom": 26, "magnetic_order": "antiferromagnetic"}, "notes_on_the_results": {"notes": ["Every transition is moved up by 0.46 eV, which makes the least direct gap 0.76 eV, as in HSE06. The band gap in HSE06 is 0.67 eV, and without phonons nothing is absorbed between the two.", "The transition across r²SCAN+U's least direct gap, at the zone-boundary point k = (0.5, 0.5, 0.5), is weak: its Kane energy 2|p|²/m is 0.10 eV, as a mean over polarisations (0.29 along a, 0.01 along b and 0.00 along c). No transition at that point up to 3.0 eV higher has a mean Kane energy of 1 eV.", "Some polarisation reaches 1 per μm at 0.76 eV, and at 1.04 eV all of them do, a spread of 0.29 eV. By axis, it is first reached at 0.76 eV along a, 1.04 eV along b and 0.89 eV along c.", "Up to 8 eV, the mean ε₂, smoothed by 0.1 eV, has peaks of 21 at 1.2 eV and 6.9 at 3.8 eV.", "Light of 589 nm lies above the direct gap, so the index there is the real part of a complex one, which we haven't tested and which can change fast with the wavelength. The mean index rises by 0.3148 from 656 to 486 nm, for an Abbe number of 3.2, which doesn't count, since the crystal absorbs at or near those wavelengths.", "Sunlight (AM1.5G) offers 61.1 mA/cm² above the band gap of 0.67 eV, of which a film 500 nm thick on a mirror, with no reflection at its front, absorbs 55.8 by direct transitions. With only the radiative loss of a perfect absorber with that gap, a film's efficiency would be 20.3%. That is as uncertain as the absorption near the edge.", "The shift exceeds the gap that it corrects, so the strength of the absorption near the edge is uncertain. Where that absorption is strong, the index is uncertain too, even at long wavelengths. In a magnet one shift for all transitions is crude, and those within an ion's own shell, which colour many such crystals, are missing.", "The remaining notes are on the crystal's structure and ground state.", "The crystal lies 26 meV per atom above another structure of this formula, a measured one (COD 1521171) in space group Cmmm."]}, "run_times": {"this_property": ["HSE06 single point with band energies, 5 runs (38 atoms, 16 k-points, spin-polarised): from 88 s (bands at 5 k-points) to 2.3 min (bands at 8 k-points) on 16 vCPUs (AMD EPYC), summing to 8.6 min.", "PBEsol+U single point, 2 runs (38 atoms, 8 k-points, spin-polarised): 25 to 26 s each on 4 vCPUs (AMD EPYC).", "PBEsol+U search for the lowest filling of the orbitals (38 atoms, 8 k-points, spin-polarised, light settings): 30 s on 4 vCPUs (AMD EPYC).", "r²SCAN+U single point with independent-particle optics (38 atoms, 96 k-points, 48-point k-mesh for the optics, 355 bands, k·p interpolation between the k-points, spin-polarised): 3.0 min on 16 vCPUs (AMD EPYC).", "r²SCAN+U single point with independent-particle optics (38 atoms, 96 k-points, 1 k-point for the optics, 123 empty bands, spin-polarised): 89 s on 16 vCPUs (AMD EPYC).", "Together these used 3.6 vCPU-hours."]}}